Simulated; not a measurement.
{"molecule": "H2SO4", "what": "The cross section and rate for the ionisation of sulfuric acid by electrons, with its polarisability, in the gas", "formula": "H2O4S", "smiles": "OS(O)(=O)=O", "about": "Each species is calculated as one molecule in vacuum, in its lowest form found. Molecules are chosen to fill series, and some have never been made.", "series": ["The ions of the sulfonic acids RSO3H, in the gas"], "method": {"structure": "The lowest form found of the neutral, a singlet, from starts that the learned potential OrbMol-v2 proposed. It was relaxed in ωB97X-D3(BJ), in PySCF.", "cross_section": "The binary-encounter-Bethe (BEB) model of Kim and Rudd (Phys. Rev. A 50, 3954), a formula with no fitted constant, on the binding and kinetic energies of Hartree–Fock orbitals from PySCF 2.15.1. Those are in def2-TZVP. The level with the largest share (100%) of the orbital that ωB97X-D3(BJ)'s ion lacks is moved to ωB97M-V's vertical ionisation energy, as is any that lies above that, and the others keep Hartree–Fock's energies, which are often too deep. The rates depend strongly on those levels, so they're rougher than the peak. It's the total over all the ions that a collision gives, but leaves out excitation followed by autoionisation. Orbitals of like energies are listed together. Atoms beyond Ne have that basis uncontracted, and SBKJC core potentials, after Huo and Kim (Chem. Phys. Lett. 319, 576). Ionisation from those cores is left out.", "on_G₀W₀'s_levels": "The same sum, on ωB97X-D3(BJ)'s orbitals in that basis, with their binding energies from PySCF's G₀W₀ (density-fitted, by analytic continuation), and with no level moved. Each estimates a band of the photoelectron spectrum, without spin–orbit coupling, though beyond about 20 eV a real band often breaks up into satellites. Levels that DFT puts deeper than 40 eV only keep DFT's energies, and are marked so. A level's make-up is Löwdin's, in the free atoms' orbitals.", "dipole_and_polarisability": "ωB97M-V without its VV10 term, in PySCF, with all electrons in x2c-TZVPPall and diffuse functions. The polarisability is the electronic part alone, from the dipole in small static fields."}, "checks_against_measurements": ["On 13 measured peak cross sections of main-group molecules (etchants, CO2 and halides of Si, Ga, Ge and Sn), BEB on Hartree–Fock's levels is off by a mean of 1.54 Å² (20.6%), and it misses the limits that were set beforehand (20% in values, 50% in their differences, and 85% of those with the right sign). Its mean signed error is -9.8%, and its largest is 3.71 Å². Its differences between related molecules are 38% off, and 10 of the 11 that are clearly not zero have the right sign. On those 13, BEB on G₀W₀'s levels is off by 22.7%, and misses the limits too. On 7 more (alcohols, oxides of nitrogen and C2H2), which are too few to judge, the two are off by 12.5% and 20.6%, or 16.1% and 19.5% with a rough value for SiMe4.", "The rates, and the cross sections away from the peak, aren't checked.", "On 240 measured photoelectron bands up to 20 eV, of 50 small closed-shell molecules with no metal (matched in order), G₀W₀ is off by a mean of 0.24 eV (1.6%) and at most 1.0 eV, which passes the limit of 3% that was set beforehand. On 58 measured first bands of closed shells, many with heavy atoms, G₀W₀ is off by a mean of 0.15 eV (1.3%) and at most 0.5 eV, which passes the limit of 3% that was set beforehand. Radicals' aren't checked.", "On 16 measured polarisabilities (of hydrides, halides, three metallocenes and OsO4), ωB97M-V is off by a mean of 0.31 Å³ (3.6%), which passes the limit of 6% that was set beforehand, as do its trends. It had no case like this one, so this counts as unchecked."], "vertical_ionisation_energy_eV": {"ωB97M-V": 12.34, "PBE0-D3(BJ)": 12.13, "r²SCAN-D4": 11.83, "B2GP-PLYP-D3(BJ)": 12.47, "CCSD(T)": 12.48}, "Hartree–Fock_orbitals_[binding_eV,kinetic_eV,electrons]": [[13.9, 64.9, 2, "moved to the ionisation energy"], [14.5, 64.4, 4], [15.6, 60.5, 2], [16.0, 63.9, 2], [17.4, 60.6, 4], [19.2, 57.0, 2], [20.2, 56.0, 4], [22.8, 47.3, 2], [25.2, 52.3, 2], [38.2, 71.9, 4], [39.3, 72.3, 2], [42.8, 50.7, 2], [561.1, 794.4, 8]], "BEB_cross_section_Å²": {"15 eV": 0.173, "20 eV": 1.17, "30 eV": 3.6, "50 eV": 6.29, "70 eV": 7.38, "100 eV": 7.8, "200 eV": 6.93, "500 eV": 4.43, "1000 eV": 2.78}, "its_peak": {"eV": 104, "Å²": 7.8}, "BEB_rate_coefficient_for_Maxwellian_electrons_m³_per_s": {"kT = 2 eV": {"value": 3.2e-17, "with_the_methods'_highest_and_lowest_ionisation_energies": [3e-17, 3.8e-17]}, "kT = 3 eV": {"value": 4.4e-16, "with_the_methods'_highest_and_lowest_ionisation_energies": [4.3e-16, 4.9e-16]}, "kT = 5 eV": {"value": 4.5e-15, "with_the_methods'_highest_and_lowest_ionisation_energies": [4.5e-15, 4.8e-15]}, "kT = 10 eV": {"value": 3.4e-14, "with_the_methods'_highest_and_lowest_ionisation_energies": [3.4e-14, 3.5e-14]}}, "on_G₀W₀'s_levels": {"G₀W₀_levels_[binding_eV,kinetic_eV,electrons,make-up]": [[12.6, 67.2, 2, "96% O 2p"], [13.0, 66.9, 4, "96% O 2p"], [14.3, 62.6, 4, "94% O 2p"], [15.3, 58.8, 2, "97% O 2p"], [15.9, 64.0, 2, "79% O 2p"], [17.3, 58.1, 2, "78% O 2p"], [17.9, 56.5, 2, "67% O 2p"], [18.3, 58.7, 2, "62% O 2p, 22% O 2s"], [21.1, 48.0, 2, "65% O 2p"], [23.0, 53.5, 2, "51% O 2p"], [32.5, 72.3, 2, "65% O 2s, 28% S 3p"], [33.2, 72.7, 2, "70% O 2s"], [34.0, 72.6, 2, "71% O 2s"], [37.0, 48.2, 2, "49% O 2s, 32% S 3s"], [524.3, 793.8, 8, "100% O 1s", "DFT's"]], "BEB_cross_section_Å²": {"15 eV": 0.357, "20 eV": 1.83, "30 eV": 4.63, "50 eV": 7.6, "70 eV": 8.72, "100 eV": 9.07, "200 eV": 7.91, "500 eV": 5.0, "1000 eV": 3.12}, "its_peak": {"eV": 98, "Å²": 9.07}, "BEB_rate_coefficient_for_Maxwellian_electrons_m³_per_s": {"kT = 2 eV": 5.3e-17, "kT = 3 eV": 6.9e-16, "kT = 5 eV": 6.5e-15, "kT = 10 eV": 4.5e-14}, "agreement": "Its first level, at 12.55 eV, is 2% above ωB97M-V's vertical ionisation energy. Its peak is 16% above that on Hartree–Fock's levels, and its rate at kT = 3 eV is 56% above theirs."}, "in_ωB97M-V": {"dipole_moment_D": 3.18, "mean_polarisability_Å³": 5.28}, "atoms_in_ωB97X-D3(BJ)_Å": "O 0.000 0.000 0.000; S 0.528 0.437 1.427; O 0.883 -0.956 2.090; O -0.562 0.953 2.173; O 1.732 1.146 1.194; H -0.938 -0.228 0.069; H 1.776 -1.214 1.818", "run_times": ["ωB97X-D3(BJ) relaxations of a neutral species, with its vibrations, and its single points in four functionals and with spin–orbit coupling, and its ions at that structure, its Hartree–Fock orbitals and its dipole in small fields, in PySCF (7 atoms): 279 s on 4 vCPUs (AMD EPYC).", "ωB97X-D3(BJ) single points of a neutral and its cation, with the neutral's Hartree–Fock orbitals and G0W0 levels, in PySCF (7 atoms): 45 s on 4 vCPUs (AMD EPYC)."]}